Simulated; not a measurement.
{"material": "amorphous In₆₇Mg₁₉W₁₄ oxide", "nominal_atomic_percent": {"In": 25.62, "Mg": 7.27, "O": 61.76, "W": 5.35}, "how_its_cells_were_made": "The learned potential PET-MAD-S 1.6 cooled 6 melts of about 101 atoms (starting temperature 3200 to 3400 K) at 70 to 75 K/ps, with its pressure corrected to DFT's, to 45% of their starting temperature, and then to 300 K in a few ps. VASP, in r²SCAN+rVV10 without spin, then relaxed each glass's atoms and volume at 0 K. Springs kept the hot anions from pairing. So fast a quench leaves more disorder than a real glass has, and the composition may really crystallise or unmix.", "cell": "Number 4 of 6. One cell's values scatter about the glass's.", "atoms_in_the_cell": {"In": 26, "Mg": 7, "O": 64, "W": 6}, "structure": {"method": "A learned potential's quench, last relaxed in r²SCAN+rVV10 by our DFT code.", "cubic_cell_side_angstrom": 10.982, "positions_angstrom": {"In": [[8.95, 4.19, 1.35], [6.99, 9.39, 3.61], [10.28, 8.21, 7.14], [4.39, 5.52, 8.46], [4.0, 0.89, 1.4], [9.35, 7.67, 1.51], [1.13, 0.39, 9.15], [3.43, 8.74, 8.78], [4.37, 3.7, 5.72], [10.13, 9.79, 3.79], [7.26, 9.09, 6.67], [0.21, 1.22, 1.57], [5.85, 3.9, 10.7], [7.53, 3.24, 4.61], [9.61, 6.08, 4.44], [3.03, 6.17, 0.6], [1.1, 4.0, 3.33], [1.57, 7.39, 3.81], [7.42, 5.85, 7.21], [5.0, 0.57, 5.57], [3.89, 9.38, 3.46], [1.8, 3.41, 10.8], [5.47, 8.88, 0.34], [1.75, 6.03, 6.64], [1.39, 9.2, 0.69], [9.12, 9.65, 10.04]], "Mg": [[1.94, 2.68, 7.22], [9.33, 1.88, 10.18], [4.19, 4.0, 2.53], [7.51, 6.5, 10.31], [4.85, 7.28, 5.88], [2.45, 1.5, 4.31], [9.28, 0.23, 6.59]], "O": [[3.78, 9.77, 1.4], [0.45, 10.26, 2.21], [10.53, 0.21, 10.45], [8.65, 9.4, 2.43], [5.41, 9.58, 5.04], [10.25, 4.21, 9.12], [0.34, 6.58, 8.07], [6.84, 5.42, 1.01], [2.08, 10.22, 4.57], [5.87, 8.18, 2.26], [8.72, 0.74, 1.18], [10.57, 2.92, 0.51], [4.01, 0.59, 3.51], [10.64, 10.11, 5.71], [9.02, 2.04, 5.71], [6.33, 5.37, 9.22], [3.4, 1.8, 6.1], [5.26, 2.66, 1.45], [8.92, 9.65, 7.92], [0.74, 1.96, 3.46], [3.1, 3.52, 4.07], [6.64, 0.49, 2.96], [6.17, 7.63, 7.41], [1.16, 8.08, 5.9], [9.38, 5.91, 0.21], [4.17, 7.46, 10.32], [3.8, 4.53, 10.29], [5.36, 2.09, 9.26], [7.88, 2.83, 2.64], [8.14, 10.21, 5.17], [6.0, 0.41, 0.36], [5.99, 2.37, 5.51], [8.79, 7.32, 6.02], [2.33, 4.37, 1.63], [8.91, 6.68, 8.82], [7.57, 8.41, 10.87], [10.17, 4.7, 2.93], [5.42, 5.3, 6.5], [0.81, 9.45, 8.02], [7.86, 0.49, 9.57], [3.32, 9.93, 7.01], [10.56, 8.27, 10.84], [4.55, 5.94, 2.1], [2.93, 4.4, 7.21], [2.17, 1.5, 0.74], [8.1, 3.86, 7.87], [1.21, 0.77, 6.87], [7.69, 2.86, 0.06], [0.92, 5.62, 4.76], [6.3, 7.08, 4.45], [9.8, 1.66, 8.13], [10.53, 7.72, 3.38], [1.97, 7.55, 1.76], [5.15, 9.94, 9.45], [8.14, 6.45, 2.81], [0.19, 3.78, 6.69], [6.27, 0.14, 7.38], [6.0, 4.57, 3.65], [1.14, 5.67, 10.44], [2.38, 9.98, 10.06], [8.63, 4.65, 5.62], [1.67, 2.35, 9.08], [3.5, 7.59, 4.41], [3.4, 7.1, 7.49]], "W": [[7.16, 1.45, 1.56], [10.49, 5.86, 9.6], [6.24, 6.21, 2.84], [6.12, 0.5, 9.16], [1.62, 10.05, 6.32], [9.54, 3.13, 7.1]]}}, "density": {"method": "The volume that VASP's r²SCAN+rVV10 gave after the learned potential's quench.", "known_error": "It was 4% from the measured density (root mean square) in 45 oxide glasses and dense films.", "g_per_cm3": 6.62}, "thermal_conductivity": {"method": "Calculated by the harmonic theory of Allen and Feldman, in r²SCAN+rVV10 without spin, by our plane-wave PAW DFT code. That relaxed the cell's atoms again at its volume, to 0.003 eV/Å, and found its force constants by perturbation theory, at 500 eV and Γ. They were interpolated to 4×4×4 wavevectors, with the long-ranged forces of the Born charges. A mode's diffusivity sums its couplings to the others by the heat flux, and we gave that sum's delta function a Gaussian's standard deviation of 1 meV, which is four spacings of the lower half of the modes. The modes have Bose–Einstein statistics, and the structure is frozen at every temperature. Anharmonicity, the long free paths of sound waves, any electrons' heat and a film's interfaces are left out.", "known_error": "It usually reads low, and it failed its check on films. For about 55 bulk oxide glasses at room temperature, it gave a median 0.8 of the measured value, and 0.65 to 1.1 for eight in ten. About a quarter of those were measured as diffusivities, which we multiplied by our own heat capacities. For 19 oxide and nitride films the median was 0.8 too, but that range was 0.5 to 1.6, and it predicted the changes between one laboratory's films no better than assuming none. In–Zn and In–Ga–Zn oxides read 0.45 to 0.75, and no oxide of Hf or Zr could be checked. Other temperatures are nearly unchecked, and the cold values can be much lower still, as Si₃N₄'s was at 100 K.", "cautions": ["Some of these results are doubtful; see the notes after them."], "at_300_k_w_per_m_k": 0.721, "along_x_y_and_z_at_300_k_w_per_m_k": [0.69, 0.735, 0.738], "by_temperature_w_per_m_k": {"100 K": 0.405, "150 K": 0.532, "200 K": 0.62, "250 K": 0.68, "300 K": 0.721, "400 K": 0.771, "500 K": 0.798, "600 K": 0.814}, "notes_on_the_results": {"cautions": ["In this cell, some interpolated modes away from Γ are imaginary, and are left out."]}}, "dielectric_response": {"method": "Perturbation theory in r²SCAN+rVV10 by our DFT code, on a shifted 2×2×2 mesh, with the ions' part from the harmonic modes at Γ. One soft mode can dominate that part in a cell.", "known_error": "These weren't themselves checked against measurements. In 356 oxide cells both constants were a median 2% above those of a method in VASP, whose static constant erred by about 25% against measured oxides. That one was 1.6 to 1.8 times too high for five of nine films with much La or Zr, and only 0.4 to 0.6 of the four highest measured constants, those of Nb₂O₅, SrTa₂O₆, LaLuO₃ and a bismuth borate.", "electronic_dielectric_constant": 4.27, "static_dielectric_constant": 19.8, "mean_born_charges_e": {"In": 3.33, "Mg": 2.15, "O": -2.13, "W": 5.79}}, "run_times": ["r²SCAN+rVV10 relaxation, perturbation theory with a field and Allen–Feldman sums in our DFT code (103 atoms): 597 s on 16 vCPUs (AMD EPYC)."]}